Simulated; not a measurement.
{"formula": "ZrSn2", "space_group": "P6_222", "property": "Bader charges", "method": {"name": "r²SCAN, with Bader's analysis of the density", "program": "our DFT code", "known_error": "In our tests on over 100 crystals, our DFT code's and VASP's mean charges of an element differed by 0.01 e in the median, and by about 0.3 e at most, in perchlorates, where our DFT code's match a calculation with all the electrons."}, "notes": ["A Bader charge is not an oxidation state: in a salt it's usually smaller, and in an alloy it also counts how the atoms share the space.", "Our own script averages the atoms' charges, and gives any maximum of the density on a bond between two like atoms of a non-metal or metalloid to those atoms.", "Electrons between the atoms, as in an electride, count as an atom's unless the density has a maximum there.", "The values leave out spin–orbit coupling."], "caution": "The crystal's structure or ground state is in some doubt; see the notes after the results.", "values": {"mean_charges_e": {"Zr": 1.25, "Sn": -0.63}, "mean_basin_volumes_Å3": {"Zr": 16.9, "Sn": 25.7}}, "structure": {"cell": {"a": 5.547, "c": 7.686}, "sites": [["Zr", "3c", 0.5, 0, 0], ["Sn", "6i", 0.1673, 0.3346, 0]], "relaxed_in": "r²SCAN", "starting_structure": "a calculated one from the Open Quantum Materials Database"}, "ground_state": {"method": "r²SCAN", "program": "our DFT code", "energy_above_hull_meV_per_atom": 7, "magnetic_order": "none"}, "notes_on_the_results": {"notes": ["The remaining notes are on the crystal's structure and ground state.", "The crystal lies 7 meV per atom above another structure of this formula, one from the Materials Project in space group Fddd."]}, "run_times": {"this_property": ["Our DFT code, r²SCAN single point with Bader charges (9 atoms, 567 k-points): 37 s on 4 vCPUs (Intel Xeon)."]}}